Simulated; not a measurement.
{"formula": "CsCu2CoBr8", "space_group": "P-1", "property": "relaxed structure and formation energy", "method": {"name": "r²SCAN+U+rVV10 (U = 2.3 eV on Co)", "program": "dft", "known_error": "On oxides and halides with a U in our tests, it missed measured formation enthalpies by 0.03 eV per atom and volumes by 2% on average. Its competing phases and elements may have used any of our builds. Put on one zero, their energies agreed within 0.13 meV per atom in nine of ten, but about one magnetic run in fifty ended in another state."}, "notes": ["A learned potential took the relaxation's first steps, and DFT finished it. No distortion of lower symmetry was looked for, except any that an order of spins or orbitals brings, so the crystal may be unstable against one.", "The hull is built from a list of measured and predicted phases of these elements, in the same method. Most of those were relaxed by a learned potential and then loosely by DFT, which in a few left the potential's cell as it was.", "The energies of the metals with a U, and of O₂, F₂ and Cl₂, each have a shift that is fitted to measured formation enthalpies.", "The states at the Fermi level are averaged over about 0.1 eV.", "A label such as Br1 counts that element's sites, in the structure's order.", "The crystal's structure is within 0.1 Å of space group C2/m.", "The formation energy is relative to bcc Cs, fcc Cu, Co's fitted energy and solid Br₂.", "Our list of phases has no other structure of this formula, so none was compared.", "r²SCAN binds monovalent Cu in halides too weakly against divalent Cu and the metal, by 0.3 to 0.5 eV for each Cu atom in our tests against measurement. So it makes the real CuCl, CuBr and CuI unstable, and halides with less Cu too stable.", "r²SCAN+U+rVV10 can choose the wrong magnetic order, or give one to a crystal that really has none.", "With a U, an order of the d orbitals can distort a crystal far more than it really does."], "caution": "Some of these results are doubtful; see the notes after them.", "structure": {"cell": {"a": 6.215, "b": 6.246, "c": 10.266, "alpha": 85.33, "beta": 85.2, "gamma": 69.72}, "sites": [["Cs", "1a", 0, 0, 0], ["Cu", "2i", 0.3687, 0.3683, 0.2994], ["Co", "1b", 0, 0, 0.5], ["Br", "2i", 0.2206, 0.7434, 0.6887], ["Br", "2i", 0.2477, 0.2485, 0.5044], ["Br", "2i", 0.2533, 0.7775, 0.3111], ["Br", "2i", 0.3351, 0.333, 0.0811]], "relaxed_in": "r²SCAN+U+rVV10 (U = 2.3 eV on Co)", "before_relaxation": {"source": "a calculated one from the Alexandria database", "space_group": "C2/m", "cell": {"a": 10.313, "b": 7.235, "c": 10.678, "beta": 91.31}, "sites": [["Cs", "2a", 0, 0, 0], ["Cu", "4i", 0.3592, 0, 0.6819], ["Co", "2c", 0, 0, 0.5], ["Br", "4i", 0.235, 0, 0.4928], ["Br", "4i", 0.3385, 0, 0.8993], ["Br", "8j", 0.0049, 0.23, 0.6654]]}}, "values": {"formation_energy_eV_per_atom": -0.622, "energy_above_hull_meV_per_atom": 124, "band_gap_eV": 0.0, "states_at_fermi_level_per_eV_per_atom": 0.31, "unenhanced_sommerfeld_coefficient_mJ_per_K2_per_mol_of_atoms": 0.73, "density_g_per_cm3": 4.28, "volume_Å3_per_atom": 30.99, "magnetic_order": "ferrimagnetic", "kind_of_order_is_decided_in_this_method": false, "net_moment_μB_per_formula_unit": 0.07, "dimensions_of_bonding": 3, "is_polar": false, "nearest_neighbours_Å": {"Cu–Br": 2.3, "Co–Br": 2.54, "Cs–Br": 3.6}, "neighbours": {"Cs": "10 Br at 3.60 to 4.01 Å", "Cu": "4 Br (1 at 2.30, 1 at 2.33 and 2 at 2.41 Å) [CuBr₄, with angles of 101, 102, 103 and 140°]", "Co": "6 Br (2 at 2.54 and 4 at 2.57 Å) [CoBr₆ octahedron, angles 83 to 97°]", "Br1 and Br3": "1 Cu at 2.41 Å, 1 Co at 2.57 Å (Cu–Br–Co 123 to 124°) and 1 Cs at 3.63 to 3.64 Å", "Br2": "1 Cu at 2.33 Å and 1 Co at 2.54 Å (Cu–Br–Co 115°)", "Br4": "1 Cu at 2.30 Å and 3 Cs (1 at 3.60, 1 at 3.98 and 1 at 4.01 Å)"}, "lowest_mixture_of_other_formulas": [{"formula": "CuBr2", "space_group": "C2/m", "share_of_atoms": 0.5, "formation_energy_eV_per_atom": -0.422, "structure_is_from": "the Materials Project"}, {"formula": "CsCoBr3", "space_group": "P6_3/mmc", "share_of_atoms": 0.278, "formation_energy_eV_per_atom": -1.277, "structure_is_by_analogy": true}, {"formula": "CsBr4", "space_group": "P2_1/c", "share_of_atoms": 0.139, "formation_energy_eV_per_atom": -0.894, "structure_is_by_analogy": true}, {"formula": "CoBr2", "space_group": "P-3m1", "share_of_atoms": 0.083, "formation_energy_eV_per_atom": -0.679, "structure_is_from": "the Materials Project"}], "energy_above_that_mixture_meV_per_atom": 124}, "notes_on_the_results": {"notes": ["The crystal's relaxation began in space group C2/m with 12 atoms in the primitive cell, and didn't keep that symmetry.", "Through its 4 Br, Cu shares corners with 3 Co. Through its 6 Br, Co shares corners with 6 Cu. That count leaves out Cs.", "The magnetic order is undecided, since the lowest states are too close to rank with confidence.", "Occupations of the d shells' natural orbitals, out of 1 for each spin, with U = 2.3 eV on Co: Co, majority 1.00 × 3, 0.98, 0.97 and minority 1.00, 0.99, 0.18, 0.16, 0.05.", "The electrons with a U may settle in several states, and this is the lowest that a search found in this cell. The orbitals with a U have less symmetry than the starting structure, and the atoms were free to follow.", "The crystal comes out as a metal with its U, which suits insulators: a U favours moments, and an order of charges or orbitals that would open a gap can be missed."]}, "run_times": {"relaxation_and_ground_state": ["The learned potential PET-OMat, first guess at the structure, which DFT may not use (12 atoms): 14 s on 4 vCPUs (AMD EPYC).", "r²SCAN+U+rVV10 single point, 4 runs (12 atoms, spin-polarised): from 10 s (18 k-points, light settings) to 47 s (30 k-points) on 4 vCPUs, summing to 1.7 min.", "r²SCAN+U+rVV10 single point, 22 runs: from 10 s (12 atoms, 32 k-points, spin-polarised) to 90 s (24 atoms, 32 k-points, spin-polarised, light settings) on 16 vCPUs, summing to 12 min.", "r²SCAN+U+rVV10 search for the lowest filling of the orbitals, 3 runs (12 atoms, spin-polarised, light settings): from 68 s (8 k-points) to 7.1 min (9 k-points) on 4 vCPUs (Intel Xeon), summing to 13 min.", "r²SCAN+U+rVV10 relaxation, 5 runs (spin-polarised): from 35 s (12 atoms, 108 k-points, 2 steps) to 5.7 min (24 atoms, 128 k-points, 2 steps) on 16 vCPUs (Intel Xeon), summing to 13 min.", "r²SCAN+U+rVV10 single point (24 atoms, 30 k-points, spin-polarised, light settings): 1.7 min on 16 vCPUs (Intel Xeon).", "r²SCAN+U+rVV10 single point with band energies, 2 runs (12 atoms, 256 k-points, spin-polarised): 72 s (bands at 32 k-points) and 89 s (bands at 357 k-points) on 16 vCPUs (Intel Xeon).", "Together these used 8.7 vCPU-hours."]}}